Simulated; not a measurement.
{"formula": "MgZr", "space_group": "P-3m1", "property": "relaxed structure and formation energy", "method": {"name": "r²SCAN", "program": "dft", "known_error": "On alloys and other crystals with few anions or none in our tests, it missed measured formation enthalpies by 0.05 eV per atom and volumes by 1.5% on average. Its competing phases and elements may have used any of our builds. Put on one zero, their energies agreed within 0.13 meV per atom in nine of ten, but about one magnetic run in fifty ended in another state."}, "notes": ["A learned potential took the relaxation's first steps, and DFT finished it. No distortion of lower symmetry was looked for, except any that an order of spins or orbitals brings, so the crystal may be unstable against one.", "The hull is built from a list of measured and predicted phases of these elements, in the same method. Most of those were relaxed by a learned potential and then loosely by DFT, which in a few left the potential's cell as it was.", "In our tests the cohesive energies of 22 transition metals missed by 0.4 eV per atom on average, and a compound carries its elements' errors in proportion.", "The states at the Fermi level are averaged over about 0.1 eV.", "The formation energy is relative to hcp Mg and ω-Zr (lower in r²SCAN than its usual form)."], "values": {"formation_energy_eV_per_atom": 0.035, "energy_above_hull_meV_per_atom": 58, "cohesive_energy_eV_per_atom": 3.67, "band_gap_eV": 0.0, "states_at_fermi_level_per_eV_per_atom": 0.56, "unenhanced_sommerfeld_coefficient_mJ_per_K2_per_mol_of_atoms": 1.31, "density_g_per_cm3": 4.12, "volume_Å3_per_atom": 23.29, "magnetic_order": "none", "dimensions_of_bonding": 3, "is_polar": false, "nearest_neighbours_Å": {"Zr–Zr": 3.1, "Mg–Mg": 3.2}, "neighbours": {"Mg": "9 Mg (3 at 3.20 and 6 at 3.22 Å) and 3 Zr at 3.24 Å [anticuboctahedron]", "Zr": "9 Zr (3 at 3.10 and 6 at 3.22 Å) and 3 Mg at 3.24 Å [anticuboctahedron]"}, "lowest_mixture_of_other_formulas": [{"formula": "Mg3Zr4", "space_group": "I4/mmm", "share_of_atoms": 0.875, "formation_energy_eV_per_atom": -0.014, "structure_is_from": "Alexandria"}, {"formula": "Mg", "share_of_atoms": 0.125}], "energy_above_that_mixture_meV_per_atom": 47}, "structure": {"cell": {"a": 3.215, "c": 10.407}, "sites": [["Mg", "2d", "1/3", "2/3", 0.1251], ["Zr", "2d", "1/3", "2/3", 0.6193]], "relaxed_in": "r²SCAN", "before_relaxation": {"source": "a calculated one from the Alexandria database", "space_group": "P-3m1", "cell": {"a": 3.214, "c": 10.414}, "sites": [["Mg", "2d", "1/3", "2/3", 0.1247], ["Zr", "2d", "1/3", "2/3", 0.6201]]}}, "notes_on_the_results": {"notes": ["The crystal lies 58 meV per atom above another structure of this formula, one from OQMD in space group P4/nmm. That structure has a formation energy of −0.023 eV per atom and 23.0 Å³ per atom, and is listed with 4 atoms in its primitive cell. On its own mesh of k-points, that structure's gap is zero in r²SCAN.", "No lower state came from starting with parallel or opposed spins."]}, "run_times": {"relaxation_and_ground_state": ["The learned potential PET-MAD, first guess at the structure, which DFT may not use (4 atoms): 9 s on 4 vCPUs (AMD EPYC).", "r²SCAN single point, 8 runs: from 4 s (4 atoms, 576 k-points, light settings) to 19 s (4 atoms, 450 k-points, spin-polarised, light settings) on 4 vCPUs, summing to 74 s.", "r²SCAN single point, 2 runs (8 atoms, 288 k-points, spin-polarised, light settings): 5 to 7 s each on 16 vCPUs.", "r²SCAN relaxation (4 atoms, 576 k-points, 5 steps): 30 s on 4 vCPUs (Intel Xeon).", "r²SCAN relaxation (4 atoms, 3,024 k-points, 5 steps): 25 s on 16 vCPUs (Intel Xeon).", "r²SCAN single point with band energies (4 atoms, 576 k-points, bands at 298 k-points): 20 s on 4 vCPUs (Intel Xeon).", "Together these used 19 vCPU-minutes."]}}